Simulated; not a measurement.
{"formula": "V5Mo4Au", "space_group": "P4/mmm", "property": "electric field gradients and quadrupole couplings", "method": {"name": "r²SCAN", "program": "dft", "known_error": "These runs use the DFT code's usual PAW data, as the ground state did."}, "notes": ["The gradients are for atoms at rest. Vzz is the tensor's principal value of largest size. A coupling is the size of eQVzz/h, for the isotope's tabulated quadrupole moment Q (Stone, IAEA, INDC(NDS)-0833, 2021). A site's number counts its element's sites in the structure's order.", "Spin–orbit coupling is left out, which can move the gradients at and beside Au. In our tests it moved some heavy elements' by next to nothing, and Bi's in Bi₂Se₃ by over half.", "The gradients are those of the magnetic state, whose order, uneven filling of the orbitals or slight distortion can give a site a gradient or an asymmetry that the structure's symmetry forbids. Where it makes a site's atoms differ, the largest is given. An NQR line leaves out the hyperfine field of that order, which would split it.", "The remaining notes are on the crystal's structure and ground state.", "r²SCAN can give a metal moments that are too large, or that the real one lacks, and can choose the wrong order."], "caution": "The crystal's structure or ground state is in some doubt; see the notes after the results.", "values": {"sites": {"V1": {"Vzz_1e21_V_per_m2": -0.2, "asymmetry": 0.0, "isotope": "51V", "quadrupole_coupling_size_MHz": 0.25, "highest_NQR_line_MHz": 0.053}, "V2": {"Vzz_1e21_V_per_m2": -0.43, "asymmetry": 0.0, "isotope": "51V", "quadrupole_coupling_size_MHz": 0.542, "highest_NQR_line_MHz": 0.116}, "V3": {"Vzz_1e21_V_per_m2": 2.08, "asymmetry": 0.0, "isotope": "51V", "quadrupole_coupling_size_MHz": 2.62, "highest_NQR_line_MHz": 0.56}, "Mo1": {"Vzz_1e21_V_per_m2": -0.89, "asymmetry": 0.0, "isotope": "95Mo", "quadrupole_coupling_size_MHz": 0.472, "highest_NQR_line_MHz": 0.142}, "Mo2": {"Vzz_1e21_V_per_m2": 4.49, "asymmetry": 0.0, "isotope": "95Mo", "quadrupole_coupling_size_MHz": 2.39, "highest_NQR_line_MHz": 0.716}, "Au": {"Vzz_1e21_V_per_m2": -17.6, "asymmetry": 0.0, "Vzz_axis": "along c (towards a neighbouring Mo)", "isotope": "197Au", "quadrupole_coupling_size_MHz": 233, "highest_NQR_line_MHz": 117}}}, "structure": {"cell": {"a": 3.09, "c": 15.328}, "sites": [["V", "1a", 0, 0, 0], ["V", "2g", 0, 0, 0.1978], ["V", "2g", 0, 0, 0.3889], ["Mo", "2h", 0.5, 0.5, 0.099], ["Mo", "2h", 0.5, 0.5, 0.2978], ["Au", "1d", 0.5, 0.5, 0.5]], "relaxed_in": "r²SCAN", "starting_structure": "a calculated one from the Alexandria database"}, "ground_state": {"method": "r²SCAN", "program": "dft", "energy_above_hull_meV_per_atom": 34, "magnetic_order": "ferromagnetic", "kind_of_order_is_decided_in_this_method": false}, "notes_on_the_results": {"notes": ["By Löwdin's projections in the DFT code, Au's d orbitals hold 9.57 electrons, and dxy + dx²−y² − (dxz + dyz)/2 − dz² is +0.06, with z along the axis of Vzz. These counts move charge from anions to cations, so they compare only between sites with like neighbours, and to about 0.03 electron. A positive imbalance makes Vzz more positive, but uneven p orbitals, which aren't counted, often outweigh it.", "The gradient at Au is less sure than the known error says. Those of linear gold(I) were 11 to 38% too small, and those of square-planar gold(III) up to 1.9 mm/s off, most of all where the measured one is near zero.", "At V1, V2, V3, Mo1 and Mo2, a coarser mesh of k-points may change the gradient by up to a quarter, or by 0.04 × 10²¹ V/m² where it is small.", "The remaining notes are on the crystal's structure and ground state.", "The magnetic order is undecided, since the lowest states are too close to rank with confidence."]}, "run_times": {"this_property": ["r²SCAN single point with electric field gradients (10 atoms, 2,704 k-points, spin-polarised): 40 s on 16 vCPUs (Intel Xeon).", "r²SCAN single point with electric field gradients on a coarser k-mesh as a check (10 atoms, 1,350 k-points, spin-polarised): 2.5 min on 4 vCPUs (Intel Xeon).", "r²SCAN single point (10 atoms, 576 k-points, spin-polarised): 81 s on 4 vCPUs (AMD EPYC).", "Together these used 26 vCPU-minutes."]}}